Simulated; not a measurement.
{"formula": "MgPd3B", "space_group": "Cc", "property": "Bader charges", "method": {"name": "r²SCAN, with Bader's analysis of the density", "program": "our DFT code", "known_error": "In our tests on over 100 crystals, our DFT code's and VASP's mean charges of an element differed by 0.01 e in the median, and by about 0.3 e at most, in perchlorates, where our DFT code's match a calculation with all the electrons."}, "notes": ["A Bader charge is not an oxidation state: in a salt it's usually smaller, and in an alloy it also counts how the atoms share the space.", "Our own script averages the atoms' charges, and gives any maximum of the density on a bond between two like atoms of a non-metal or metalloid to those atoms.", "Electrons between the atoms, as in an electride, count as an atom's unless the density has a maximum there."], "structure": {"cell": {"a": 9.617, "b": 5.708, "c": 5.578, "beta": 114.46}, "sites": [["Mg", "4a", 0, 0.2007, 0], ["Pd", "4a", 0.0223, 0.2999, 0.5269], ["Pd", "4a", 0.2444, 0.0561, 0.4054], ["Pd", "4a", 0.2627, 0.4271, 0.048], ["B", "4a", 0.2956, 0.2535, 0.7445]], "relaxed_in": "r²SCAN", "starting_structure": "a calculated one from the Open Quantum Materials Database"}, "values": {"mean_charges_e": {"Mg": 1.61, "Pd": -0.58, "B": 0.12}, "mean_basin_volumes_Å3": {"Mg": 5.7, "Pd": 18.9, "B": 7.1}}, "ground_state": {"method": "r²SCAN", "program": "our DFT code", "energy_above_hull_meV_per_atom": 51, "magnetic_order": "none"}, "run_times": {"this_property": ["Our DFT code, r²SCAN single point with Bader charges (10 atoms, 675 k-points): 28 s on 16 vCPUs (AMD EPYC)."]}}